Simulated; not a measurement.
{"subject": "A step of wet etching: the Si–O bond of SiF₂–O in the ring SiF₂O(SiH₂O)₂, attacked in water by water, with 3 further water molecules", "context": "The cluster is a free molecule that stands for one site of strained SiO₂, with no lattice to hold it. The etchant is met in rinses and every aqueous bath. Clusters and etchants are crossed systematically, so this needn't be a workable etch, and one step's rate isn't a film's etch rate.", "cluster_smiles": "F[Si:1]1(F)O[SiH2]O[SiH2][O:2]1", "etchant_smiles": "[OH2:3]", "numbered_atoms": "1 is the centre, 2 leaves it, and 3 or an atom like it attacks. Protons on N, O, S and halogens are free to move, so the names are of the starting forms.", "total_charge": 0, "method": {"search": "A learned potential (OrbMol-v2), with a correction for the solvent that we fitted to DFT, searched at random for the complexes, intermediates and saddles, with protons passing directly or by way of the other molecules. It kept only paths on which the named etchant breaks the named bond, though a water may bind the centre too, and which leave the cluster's other bonds whole. So an attack by another of the molecules, on another bond or on a capping group may be faster. Most of that search ran on a quicker network that we taught to copy the potential, which then refined the lowest. All structures are closed shells, so no path by way of radicals, or of the solid's own electrons and holes, was searched.", "structures_and_vibrations": "B3LYP-D4 in PySCF, in a C-PCM continuum of water with SMD's radii (but at least 2 Å for metals), then converged the lowest candidates, followed each saddle downhill to both its ends by relaxations in short steps, and gave the vibrations, by differences of its forces. Its basis is def2-SVP on H to F, and def2-TZVP on heavier atoms without the main groups' f functions, with diffuse functions on N, chalcogens and halogens. Every structure, vibration and energy here is from DFT or beyond. ", "energies": "Final energies are single points by PySCF, in the def2-TZVPD basis with density fitting, in SMD's continuum of water at 25 °C, with SMD18's radii for Br and I and at least 2 Å for each metal. Elements past Kr have def2's scalar-relativistic core potentials, and there is no other relativity, no spin–orbit coupling and no counterpoise correction. The second continuum is C-PCM, with 1.2 times the van der Waals radii (1.32 Å for H, and at least 2.4 Å for metals) and no surface tensions. The values in a vacuum are on the same structures. There most ions with two or more negative charges don't bind their last electrons, which only the basis holds in. CCSD(T) is a composite estimate of its basis limit in a vacuum, with ωB97M-V's solvation energy added: Hartree–Fock in quadruple zeta, MP2's correlation extrapolated from triple and quadruple zeta (both by PySCF), and Psi4's DLPNO-CCSD(T) less its local MP2 in triple zeta, with its normal cut-offs, but for a tight one on pairs and looser ones on triples. The bases are jun-cc-pV(n+d)Z for H, B to F and Al to Cl, cc-pwCVnZ for the d block, and aug-cc-pwCVnZ less its highest diffuse shell for the heavier p block, with core potentials from Cu on. The d block's outer cores and the heavier p block's d shells are correlated, and other cores are frozen. On 14 small reactions of ours, the local approximation was 0.014 eV (0.6% of their mean size) from canonical CCSD(T) on average, and at most 0.04 eV (3%), and bound every complex a little too weakly.", "charges_and_bond_orders": "Charges, Wiberg's bond orders (both in intrinsic atomic orbitals) and frontier levels are ωB97M-V's in SMD. Atoms are numbered by their lines in that point's own structure, and angles are in degrees.", "free_energies": "A free energy adds to each method's energy the zero-point and thermal terms of a rigid rotor and harmonic oscillator, with Grimme's free-rotor entropy for soft modes, at 1 mol/L. Each state is the lowest arrangement that was found for it, with no symmetry number or entropy of conformers, so values are for one bond. Changes of conformer and of hydrogen bonds, the moves of protons away from an intermediate's centre or within the reactants' and products' complexes, and a metal's uptake of water are all taken to be fast.", "barriers_and_rates": "The barrier is the largest rise in free energy along the path, from the separate reactants, their complex, or any intermediate that is reached before that rise's top. B3LYP-D4, with estimated thermal terms, judges which minima off the path are so reached. But where such a minimum seemed deep enough to raise the barrier, and its way in lay within about 30 kJ/mol of that top, ωB97M-V at 25 °C settles it for all methods. Every method's barrier is along the path that is lowest by ωB97M-V, which needn't be its own lowest. Rates are Eyring's, with no tunnelling or recrossing. The continuum is that of pure water at 25 °C at every temperature, which is a rough stand-in for a hot or concentrated bath, and its own entropy is counted in the energy. Bringing molecules together costs a gas's entropy here, so a barrier from the separate reactants probably grows too fast with temperature, by roughly 15 kJ/mol in 100 K, and these rates give no reliable activation energy."}, "known_errors": "These calculations missed their check against measurements, in every method. On 31 measured rates of molecules in water, ωB97M-V's barriers are 13 kJ/mol (17%) off on average, which is over a hundredfold in rate. It orders 49 of 53 clearly different pairs of molecules' rates rightly, but its differences are about as far off as the measured ones are large. Against 19 etch rates of Si, Ge and their compounds, each taken as one site's barrier, it's 27 kJ/mol (30%) off, and orders only 16 of 21 clear pairs rightly, so it doesn't predict selectivities. Its 22 activation energies are 30 kJ/mol (51%) too low on average. No molecule tested an oxidation, fluoride's attack on Si, or any bond of Si or Ge but Si–O, and nothing tested HfO₂, ZrO₂, a low-k film or any III–V compound but AlN. For Si–O bonds, ωB97M-V's barriers are 13 kJ/mol (19%) too high on average for four methylsiloxanes with H₃O⁺ and OH⁻, but 30 (30%) too low against six etch rates of silica. In our own tests, three new searches in place of the one, with an earlier and less thorough way of following them up, moved 102 barriers by 4 kJ/mol (6%) on average, 13 of them by over 10, and by at most 26. Converging and vibrating the structures again in a triple-zeta basis on every atom moved 21 smaller cases' barriers by 1.2 kJ/mol (1.4%) on average, and by at most 4. The forces leave out the grid's response. Adding it, on a finer grid, moved 34 structures' free energies by 0.3 kJ/mol on average (0.4% of a typical barrier), and by at most 3.", "separate_reactants": {"about": "The zero of every level is the cluster alone at 1 mol/L, and the etchant together with its waters at 13.8 mol/L, which is pure water's 55.3 shared among such clusters, each in the continuum.", "cluster": {"centre": "Si2", "centre's_charge": 2.08, "centre's_neighbours": [{"atoms": "Si2–O8", "group": "O(Si), which leaves", "length_ang": 1.611, "bond_order": 0.76, "charge": -1.02, "hydrogen_bonds_accepted": 0}, {"atoms": "Si2–F1", "group": "F", "length_ang": 1.589, "bond_order": 0.66, "charge": -0.57, "hydrogen_bonds_accepted": 0, "angle_from_the_leaving_atom": 111}, {"atoms": "Si2–F3", "group": "F", "length_ang": 1.589, "bond_order": 0.66, "charge": -0.57, "hydrogen_bonds_accepted": 0, "angle_from_the_leaving_atom": 111}, {"atoms": "Si2–O4", "group": "O(Si)", "length_ang": 1.611, "bond_order": 0.76, "charge": -1.02, "hydrogen_bonds_accepted": 0, "angle_from_the_leaving_atom": 110}], "highest_filled_eV": -11.112, "lowest_empty_eV": 0.717}, "etchant_with_its_waters": {"molecules": "4 H₂O", "highest_filled_eV": -11.552}}, "mechanism": "associative: the centre takes a new group, and the bond breaks afterwards", "lowest_path_found": [{"point": "the reactants' complex", "molecules": "Si₃H₄O₃F₂ + 4 H₂O", "free_energy_at_25_C_kJ_per_mol": {"ωB97M-V": 16.3, "PBE0-D3(BJ)": 19.9, "r²SCAN-D4": 14.6, "LC-ωPBE-D3(BJ)": 18.0, "ωB97M-V in C-PCM": 18.9}, "energy_without_thermal_terms_by_ωB97M-V_kJ_per_mol": -29.3, "centre": "Si2", "centre's_charge": 2.06, "centre's_neighbours": [{"atoms": "Si2–O8", "group": "O(Si), which leaves", "length_ang": 1.611, "bond_order": 0.76, "charge": -1.02, "hydrogen_bonds_accepted": 0}, {"atoms": "Si2–F1", "group": "F", "length_ang": 1.588, "bond_order": 0.66, "charge": -0.56, "hydrogen_bonds_accepted": 0, "angle_from_the_leaving_atom": 112}, {"atoms": "Si2–F3", "group": "F", "length_ang": 1.593, "bond_order": 0.65, "charge": -0.57, "hydrogen_bonds_accepted": 0, "angle_from_the_leaving_atom": 109}, {"atoms": "Si2–O4", "group": "O(Si)", "length_ang": 1.611, "bond_order": 0.76, "charge": -1.02, "hydrogen_bonds_accepted": 0, "angle_from_the_leaving_atom": 111}]}, {"point": "saddle 1", "what": "Between the two ends of its descents, Si2–O9 forms.", "unstable_mode_per_cm": "111i", "that_mode_mostly_changes": ["Si2–O9"], "free_energy_at_25_C_kJ_per_mol": {"ωB97M-V": 35.7, "PBE0-D3(BJ)": 40.0, "r²SCAN-D4": 35.6, "LC-ωPBE-D3(BJ)": 37.0, "ωB97M-V in C-PCM": 38.3}, "energy_without_thermal_terms_by_ωB97M-V_kJ_per_mol": -14.3, "centre": "Si2", "centre's_charge": 2.01, "centre's_neighbours": [{"atoms": "Si2–O8", "group": "O(Si), which leaves", "length_ang": 1.638, "bond_order": 0.7, "charge": -1.01, "hydrogen_bonds_accepted": 1}, {"atoms": "Si2–F1", "group": "F", "length_ang": 1.602, "bond_order": 0.65, "charge": -0.56, "hydrogen_bonds_accepted": 0, "angle_from_the_leaving_atom": 120}, {"atoms": "Si2–F3", "group": "F", "length_ang": 1.631, "bond_order": 0.59, "charge": -0.6, "hydrogen_bonds_accepted": 0, "angle_from_the_leaving_atom": 100}, {"atoms": "Si2–O4", "group": "O(Si)", "length_ang": 1.627, "bond_order": 0.73, "charge": -1.02, "hydrogen_bonds_accepted": 0, "angle_from_the_leaving_atom": 114}, {"atoms": "Si2–O9", "group": "OH₂", "length_ang": 2.25, "bond_order": 0.22, "charge": -0.74, "hydrogen_bonds_accepted": 0, "angle_from_the_leaving_atom": 81}]}, {"point": "intermediate 1", "what": "an adduct", "molecules": "Si₃H₆O₄F₂ + 3 H₂O", "free_energy_at_25_C_kJ_per_mol": {"ωB97M-V": 30.5, "PBE0-D3(BJ)": 32.7, "r²SCAN-D4": 27.2, "LC-ωPBE-D3(BJ)": 28.3, "ωB97M-V in C-PCM": 35.2}, "energy_without_thermal_terms_by_ωB97M-V_kJ_per_mol": -19.7, "centre": "Si2", "centre's_charge": 1.98, "centre's_neighbours": [{"atoms": "Si2–O8", "group": "O(Si), which leaves", "length_ang": 1.659, "bond_order": 0.68, "charge": -1.03, "hydrogen_bonds_accepted": 0}, {"atoms": "Si2–F1", "group": "F", "length_ang": 1.686, "bond_order": 0.53, "charge": -0.62, "hydrogen_bonds_accepted": 0, "angle_from_the_leaving_atom": 93}, {"atoms": "Si2–F3", "group": "F", "length_ang": 1.627, "bond_order": 0.62, "charge": -0.58, "hydrogen_bonds_accepted": 0, "angle_from_the_leaving_atom": 128}, {"atoms": "Si2–O4", "group": "O(Si)", "length_ang": 1.67, "bond_order": 0.65, "charge": -1.02, "hydrogen_bonds_accepted": 1, "angle_from_the_leaving_atom": 112}, {"atoms": "Si2–O11", "group": "OH₂", "length_ang": 1.854, "bond_order": 0.43, "charge": -0.72, "hydrogen_bonds_accepted": 0, "angle_from_the_leaving_atom": 88}]}, {"point": "saddle 2", "what": "Between the two ends of its descents, H21 moves from O11 to O12.", "unstable_mode_per_cm": "308i", "that_mode_mostly_changes": ["O11–H21", "O12–H21"], "free_energy_at_25_C_kJ_per_mol": {"ωB97M-V": 32.6, "PBE0-D3(BJ)": 29.3, "r²SCAN-D4": 20.7, "LC-ωPBE-D3(BJ)": 27.2, "ωB97M-V in C-PCM": 43.5}, "energy_without_thermal_terms_by_ωB97M-V_kJ_per_mol": -7.6, "centre": "Si2", "centre's_charge": 1.96, "centre's_neighbours": [{"atoms": "Si2–O8", "group": "O(Si), which leaves", "length_ang": 1.754, "bond_order": 0.55, "charge": -1.03, "hydrogen_bonds_accepted": 1}, {"atoms": "Si2–F1", "group": "F", "length_ang": 1.643, "bond_order": 0.59, "charge": -0.6, "hydrogen_bonds_accepted": 0, "angle_from_the_leaving_atom": 89}, {"atoms": "Si2–F3", "group": "F", "length_ang": 1.702, "bond_order": 0.51, "charge": -0.65, "hydrogen_bonds_accepted": 0, "angle_from_the_leaving_atom": 175}, {"atoms": "Si2–O4", "group": "O(Si)", "length_ang": 1.662, "bond_order": 0.68, "charge": -1.02, "hydrogen_bonds_accepted": 0, "angle_from_the_leaving_atom": 95}, {"atoms": "Si2–O11", "group": "OH", "length_ang": 1.702, "bond_order": 0.62, "charge": -0.8, "hydrogen_bonds_accepted": 1, "angle_from_the_leaving_atom": 89}], "other_changing_bonds": [{"atoms": "O11–H21", "length_ang": 1.262, "bond_order": 0.36}, {"atoms": "O12–H21", "length_ang": 1.157, "bond_order": 0.47}]}, {"point": "intermediate 2", "what": "an adduct", "molecules": "Si₃H₅O₄F₂⁻ + H₃O⁺ + 2 H₂O", "free_energy_at_25_C_kJ_per_mol": {"ωB97M-V": 32.4, "PBE0-D3(BJ)": 27.4, "r²SCAN-D4": 20.7, "LC-ωPBE-D3(BJ)": 26.6, "ωB97M-V in C-PCM": 44.2}, "energy_without_thermal_terms_by_ωB97M-V_kJ_per_mol": -17.6, "centre": "Si2", "centre's_charge": 1.96, "centre's_neighbours": [{"atoms": "Si2–O8", "group": "O(Si), which leaves", "length_ang": 1.755, "bond_order": 0.54, "charge": -1.02, "hydrogen_bonds_accepted": 1}, {"atoms": "Si2–F1", "group": "F", "length_ang": 1.709, "bond_order": 0.51, "charge": -0.65, "hydrogen_bonds_accepted": 0, "angle_from_the_leaving_atom": 175}, {"atoms": "Si2–F3", "group": "F", "length_ang": 1.644, "bond_order": 0.58, "charge": -0.6, "hydrogen_bonds_accepted": 0, "angle_from_the_leaving_atom": 89}, {"atoms": "Si2–O4", "group": "O(Si)", "length_ang": 1.663, "bond_order": 0.68, "charge": -1.02, "hydrogen_bonds_accepted": 0, "angle_from_the_leaving_atom": 95}, {"atoms": "Si2–O9", "group": "OH", "length_ang": 1.694, "bond_order": 0.64, "charge": -0.84, "hydrogen_bonds_accepted": 1, "angle_from_the_leaving_atom": 89}]}, {"point": "saddle 3", "what": "Between the two ends of its descents, Si2–O8 breaks and H22 moves from O11 to O8.", "unstable_mode_per_cm": "547i", "that_mode_mostly_changes": ["O8–H22", "O11–H22"], "free_energy_at_25_C_kJ_per_mol": {"ωB97M-V": 36.3, "PBE0-D3(BJ)": 32.5, "r²SCAN-D4": 25.5, "LC-ωPBE-D3(BJ)": 32.4, "ωB97M-V in C-PCM": 45.5}, "energy_without_thermal_terms_by_ωB97M-V_kJ_per_mol": -4.8, "centre": "Si2", "centre's_charge": 1.97, "centre's_neighbours": [{"atoms": "Si2–O8", "group": "O(Si), which leaves", "length_ang": 1.937, "bond_order": 0.39, "charge": -0.93, "hydrogen_bonds_accepted": 1}, {"atoms": "Si2–F1", "group": "F", "length_ang": 1.635, "bond_order": 0.59, "charge": -0.6, "hydrogen_bonds_accepted": 0, "angle_from_the_leaving_atom": 84}, {"atoms": "Si2–F3", "group": "F", "length_ang": 1.678, "bond_order": 0.53, "charge": -0.64, "hydrogen_bonds_accepted": 0, "angle_from_the_leaving_atom": 175}, {"atoms": "Si2–O4", "group": "O(Si)", "length_ang": 1.648, "bond_order": 0.69, "charge": -1.02, "hydrogen_bonds_accepted": 0, "angle_from_the_leaving_atom": 90}, {"atoms": "Si2–O12", "group": "OH", "length_ang": 1.641, "bond_order": 0.76, "charge": -0.93, "hydrogen_bonds_accepted": 0, "angle_from_the_leaving_atom": 90}], "other_changing_bonds": [{"atoms": "O8–H22", "length_ang": 1.209, "bond_order": 0.41}, {"atoms": "O11–H22", "length_ang": 1.207, "bond_order": 0.42}]}, {"point": "the products' complex", "molecules": "Si₃H₆O₄F₂ + 3 H₂O", "free_energy_at_25_C_kJ_per_mol": {"ωB97M-V": 2.6, "PBE0-D3(BJ)": -5.1, "r²SCAN-D4": -7.8, "LC-ωPBE-D3(BJ)": 0.3, "ωB97M-V in C-PCM": 5.6}, "energy_without_thermal_terms_by_ωB97M-V_kJ_per_mol": -40.7, "centre": "Si2", "centre's_charge": 2.07, "centre's_neighbours": [{"atoms": "Si2–O8", "group": "OH(Si), which leaves", "length_ang": 4.226, "bond_order": 0, "charge": -0.9, "hydrogen_bonds_accepted": 1}, {"atoms": "Si2–F1", "group": "F", "length_ang": 1.597, "bond_order": 0.64, "charge": -0.58, "hydrogen_bonds_accepted": 0}, {"atoms": "Si2–F3", "group": "F", "length_ang": 1.6, "bond_order": 0.64, "charge": -0.58, "hydrogen_bonds_accepted": 0}, {"atoms": "Si2–O4", "group": "O(Si)", "length_ang": 1.596, "bond_order": 0.76, "charge": -1.02, "hydrogen_bonds_accepted": 0}, {"atoms": "Si2–O11", "group": "OH", "length_ang": 1.601, "bond_order": 0.81, "charge": -0.92, "hydrogen_bonds_accepted": 1}]}], "barrier": {"at_25_C_kJ_per_mol": {"ωB97M-V": 36.3, "PBE0-D3(BJ)": 40.0, "r²SCAN-D4": 35.6, "LC-ωPBE-D3(BJ)": 37.0, "ωB97M-V in C-PCM": 45.5}, "range_over_the_methods_kJ_per_mol": 9.9, "that_range_as_percent_of_ωB97M-V's_barrier": 27, "by_ωB97M-V_it_runs": "from the separate reactants to saddle 3", "its_parts_by_ωB97M-V_kJ_per_mol": {"energy_in_a_vacuum": 71.4, "the_continuum": -76.2, "zero_point_energy": -3.3, "thermal_enthalpy": -0.7, "minus_T_times_entropy": 45.2}, "the_same_rise_by_the_structures'_B3LYP-D4_kJ_per_mol": 29.1}, "rates": [{"celsius": 25, "barrier_by_ωB97M-V_kJ_per_mol": 36.3, "log10_of_the_rate_per_second_in_pure_water": {"ωB97M-V": 6.4, "PBE0-D3(BJ)": 5.8, "r²SCAN-D4": 6.6, "LC-ωPBE-D3(BJ)": 6.3, "ωB97M-V in C-PCM": 4.8}}, {"celsius": 80, "barrier_by_ωB97M-V_kJ_per_mol": 45.3, "log10_of_the_rate_per_second_in_pure_water": {"ωB97M-V": 6.2, "PBE0-D3(BJ)": 5.7, "r²SCAN-D4": 6.3, "LC-ωPBE-D3(BJ)": 6.1, "ωB97M-V in C-PCM": 4.8}}, {"celsius": 160, "barrier_by_ωB97M-V_kJ_per_mol": 58.3, "log10_of_the_rate_per_second_in_pure_water": {"ωB97M-V": 5.9, "PBE0-D3(BJ)": 5.6, "r²SCAN-D4": 6.1, "LC-ωPBE-D3(BJ)": 5.9, "ωB97M-V in C-PCM": 4.8}}], "another_path": {"mechanism": "associative: the centre takes a new group, and the bond breaks afterwards", "points": ["the reactants' complex", "saddle 1", "intermediate 1", "saddle 2", "intermediate 2", {"point": "saddle 4", "what": "Between the two ends of its descents, H23 moves from O12 to O8.", "unstable_mode_per_cm": "185i", "that_mode_mostly_changes": ["O12–H23", "O8–H23"], "free_energy_at_25_C_kJ_per_mol": {"ωB97M-V": 37.6, "PBE0-D3(BJ)": 34.2, "r²SCAN-D4": 27.7, "LC-ωPBE-D3(BJ)": 33.5, "ωB97M-V in C-PCM": 40.9}, "energy_without_thermal_terms_by_ωB97M-V_kJ_per_mol": -8.5, "centre": "Si2", "centre's_charge": 1.98, "centre's_neighbours": [{"atoms": "Si2–O8", "group": "OH(Si), which leaves", "length_ang": 1.91, "bond_order": 0.39, "charge": -0.89, "hydrogen_bonds_accepted": 0}, {"atoms": "Si2–F1", "group": "F", "length_ang": 1.627, "bond_order": 0.6, "charge": -0.59, "hydrogen_bonds_accepted": 0, "angle_from_the_leaving_atom": 85}, {"atoms": "Si2–F3", "group": "F", "length_ang": 1.678, "bond_order": 0.54, "charge": -0.63, "hydrogen_bonds_accepted": 0, "angle_from_the_leaving_atom": 175}, {"atoms": "Si2–O4", "group": "O(Si)", "length_ang": 1.643, "bond_order": 0.7, "charge": -1.02, "hydrogen_bonds_accepted": 0, "angle_from_the_leaving_atom": 91}, {"atoms": "Si2–O10", "group": "OH", "length_ang": 1.661, "bond_order": 0.71, "charge": -0.88, "hydrogen_bonds_accepted": 1, "angle_from_the_leaving_atom": 86}], "other_changing_bonds": [{"atoms": "O8–H23", "length_ang": 1.127, "bond_order": 0.49}, {"atoms": "O12–H23", "length_ang": 1.306, "bond_order": 0.33}]}, {"point": "intermediate 3", "what": "an adduct", "molecules": "Si₃H₆O₄F₂ + 3 H₂O", "free_energy_at_25_C_kJ_per_mol": {"ωB97M-V": 33.8, "PBE0-D3(BJ)": 31.6, "r²SCAN-D4": 26.5, "LC-ωPBE-D3(BJ)": 30.7, "ωB97M-V in C-PCM": 37.0}, "energy_without_thermal_terms_by_ωB97M-V_kJ_per_mol": -11.0, "centre": "Si2", "centre's_charge": 1.99, "centre's_neighbours": [{"atoms": "Si2–O8", "group": "OH(Si), which leaves", "length_ang": 1.947, "bond_order": 0.36, "charge": -0.87, "hydrogen_bonds_accepted": 0}, {"atoms": "Si2–F1", "group": "F", "length_ang": 1.671, "bond_order": 0.55, "charge": -0.63, "hydrogen_bonds_accepted": 0, "angle_from_the_leaving_atom": 175}, {"atoms": "Si2–F3", "group": "F", "length_ang": 1.624, "bond_order": 0.61, "charge": -0.59, "hydrogen_bonds_accepted": 0, "angle_from_the_leaving_atom": 84}, {"atoms": "Si2–O4", "group": "O(Si)", "length_ang": 1.638, "bond_order": 0.7, "charge": -1.02, "hydrogen_bonds_accepted": 0, "angle_from_the_leaving_atom": 90}, {"atoms": "Si2–O9", "group": "OH", "length_ang": 1.657, "bond_order": 0.71, "charge": -0.88, "hydrogen_bonds_accepted": 1, "angle_from_the_leaving_atom": 85}]}, {"point": "saddle 5", "what": "Between the two ends of its descents, Si2–O8 breaks.", "unstable_mode_per_cm": "143i", "that_mode_mostly_changes": ["Si2–O8"], "free_energy_at_25_C_kJ_per_mol": {"ωB97M-V": 38.0, "PBE0-D3(BJ)": 38.5, "r²SCAN-D4": 34.0, "LC-ωPBE-D3(BJ)": 38.6, "ωB97M-V in C-PCM": 40.4}, "energy_without_thermal_terms_by_ωB97M-V_kJ_per_mol": -8.7, "centre": "Si2", "centre's_charge": 2.01, "centre's_neighbours": [{"atoms": "Si2–O8", "group": "OH(Si), which leaves", "length_ang": 2.199, "bond_order": 0.24, "charge": -0.88, "hydrogen_bonds_accepted": 0}, {"atoms": "Si2–F1", "group": "F", "length_ang": 1.643, "bond_order": 0.58, "charge": -0.61, "hydrogen_bonds_accepted": 0, "angle_from_the_leaving_atom": 175}, {"atoms": "Si2–F3", "group": "F", "length_ang": 1.608, "bond_order": 0.62, "charge": -0.58, "hydrogen_bonds_accepted": 0, "angle_from_the_leaving_atom": 80}, {"atoms": "Si2–O4", "group": "O(Si)", "length_ang": 1.615, "bond_order": 0.73, "charge": -1.02, "hydrogen_bonds_accepted": 0, "angle_from_the_leaving_atom": 86}, {"atoms": "Si2–O9", "group": "OH", "length_ang": 1.641, "bond_order": 0.74, "charge": -0.88, "hydrogen_bonds_accepted": 1, "angle_from_the_leaving_atom": 81}]}, "the products' complex"], "barrier_at_25_C_kJ_per_mol": {"ωB97M-V": 38.0, "PBE0-D3(BJ)": 40.0, "r²SCAN-D4": 35.6, "LC-ωPBE-D3(BJ)": 38.6, "ωB97M-V in C-PCM": 44.2}}, "net_reaction": {"about": "That bond's reaction with the neutral reagent, between separate molecules in the continuum with no explicit water, each at 1 mol/L but for water, which is pure. Against eight measured equilibria, ωB97M-V's net reactions are 28 kJ/mol (109%) too favourable for the four in which HF replaces a borate's OH, and 6 (47%) off on average for the rest.", "smiles": "F[Si]1(F)O[SiH2]O[SiH2]O1 + O >> O[SiH2]O[SiH2]O[Si](O)(F)F", "free_energy_at_25_C_kJ_per_mol": {"ωB97M-V": 3.9, "PBE0-D3(BJ)": -0.2, "r²SCAN-D4": -1.8, "LC-ωPBE-D3(BJ)": 4.6, "CCSD(T)": 5.9, "ωB97M-V in C-PCM": 2.7}, "energy_without_thermal_terms_by_ωB97M-V_kJ_per_mol": -21.5}, "other_saddles_or_held_points": {"about": "These are the structures' own B3LYP-D4 energies, with no thermal terms, above the reactants' complex. None is on the paths above.", "list": [{"between": ["the products' complex", "intermediate 1"], "is_a_saddle": true, "energy_kJ_per_mol": 30.5, "changing_bonds_ang": ["Si–O 1.91", "O–H 1.20", "O–H 1.21"]}]}, "starts_in_the_search": 10116, "series": ["SiF₂ in a ring of O and SiH₂, in which what changes is the ring's size", "SiF₂–O in the ring SiF₂O(SiH₂O)₂ with each etchant"], "structures_ang": {"the separate cluster": ["F -2.806 -0.756 0.411", "Si -1.591 0.265 0.480", "F -2.207 1.591 1.102", "O -0.420 -0.311 1.424", "Si 1.194 -0.640 1.142", "O 1.447 -0.240 -0.437", "Si 0.514 0.356 -1.658", "O -1.006 0.550 -0.993", "H 2.010 0.212 2.021", "H 1.424 -2.079 1.348", "H 0.427 -0.621 -2.755", "H 1.014 1.671 -2.086"], "the reactants' complex": ["F -0.762 0.798 1.597", "Si -1.747 0.799 0.352", "F -3.097 1.409 0.939", "O -2.026 -0.691 -0.192", "Si -1.761 -1.386 -1.687", "O -1.265 -0.165 -2.676", "Si -0.828 1.404 -2.427", "O -1.204 1.742 -0.835", "O 1.019 -0.397 -0.615", "O 2.125 -0.284 3.025", "O 0.793 -2.142 1.477", "O 2.420 1.412 0.876", "H -3.048 -1.910 -2.175", "H -0.740 -2.437 -1.576", "H -1.660 2.273 -3.277", "H 0.607 1.616 -2.662", "H 1.565 -0.712 -1.350", "H 1.558 0.302 -0.168", "H 1.597 -0.985 2.569", "H 1.548 0.053 3.727", "H -0.150 -2.237 1.679", "H 0.824 -1.576 0.665", "H 1.907 2.221 1.018", "H 2.324 0.894 1.714"], "saddle 1": ["F -2.219 -0.379 0.040", "Si -1.111 0.187 -0.968", "F -1.912 1.564 -1.317", "O -0.960 -0.466 -2.451", "Si 0.435 -0.885 -3.247", "O 1.677 -0.191 -2.411", "Si 1.831 0.535 -0.940", "O 0.284 0.816 -0.385", "O -0.113 -1.727 -0.335", "O -1.042 0.442 3.291", "O 0.371 -1.647 2.262", "O -0.202 2.589 1.796", "H 0.587 -2.349 -3.269", "H 0.384 -0.313 -4.604", "H 2.552 -0.341 -0.002", "H 2.495 1.839 -1.103", "H 0.076 -1.738 0.651", "H -0.634 -2.525 -0.515", "H -0.813 1.253 2.774", "H -1.991 0.309 3.144", "H -0.129 -0.879 2.646", "H 1.306 -1.449 2.427", "H -0.875 3.243 1.549", "H 0.003 2.113 0.968"], "intermediate 1": ["F 0.847 -1.479 -2.279", "Si -0.193 -0.948 -1.063", "F -1.392 -0.841 -2.158", "O 0.723 0.402 -0.705", "Si 2.209 0.410 0.023", "O 2.458 -1.097 0.642", "Si 1.605 -2.512 0.682", "O 0.167 -2.221 -0.064", "O -0.537 2.876 -1.285", "O -2.827 1.708 -0.401", "O -1.506 -0.455 0.150", "O -0.356 -0.219 2.491", "H 2.201 1.408 1.108", "H 3.260 0.701 -0.971", "H 2.371 -3.547 -0.040", "H 1.357 -2.906 2.081", "H -0.014 2.058 -1.151", "H -0.464 3.068 -2.233", "H -3.479 1.586 -1.109", "H -2.092 2.239 -0.803", "H -1.147 -0.349 1.085", "H -2.064 0.367 -0.070", "H -0.501 0.636 2.926", "H -0.628 -0.883 3.144"], "saddle 2": ["F -0.058 0.767 2.337", "Si -0.148 1.015 0.715", "F -1.433 2.096 0.997", "O 0.744 2.244 0.039", "Si 2.156 2.513 -0.737", "O 2.845 1.046 -1.054", "Si 2.326 -0.440 -0.542", "O 1.090 -0.208 0.493", "O -3.721 0.812 -0.700", "O 0.413 -2.675 1.538", "O -1.205 0.077 -0.234", "O -1.110 -2.320 -0.527", "H 3.059 3.304 0.124", "H 1.896 3.208 -2.014", "H 3.434 -1.128 0.153", "H 1.901 -1.216 -1.729", "H -4.274 0.031 -0.860", "H -4.144 1.264 0.047", "H 0.725 -1.748 1.418", "H -0.052 -2.690 2.389", "H -1.134 -1.167 -0.435", "H -2.143 0.400 -0.363", "H -0.556 -2.618 0.273", "H -0.612 -2.566 -1.326"], "intermediate 2": ["F -2.729 -1.045 -1.601", "Si -1.256 -0.320 -1.125", "F -2.069 1.098 -0.947", "O -0.595 -0.659 -2.613", "Si 0.827 -0.567 -3.415", "O 1.996 -0.131 -2.332", "Si 1.783 0.339 -0.758", "O 0.181 0.466 -0.494", "O -1.159 -1.440 0.143", "O -0.018 0.733 3.397", "O 0.164 -1.470 2.286", "O -0.347 2.417 1.367", "H 1.165 -1.890 -3.978", "H 0.738 0.456 -4.478", "H 2.399 -0.685 0.117", "H 2.426 1.653 -0.550", "H -0.353 -1.443 1.383", "H -1.878 -2.091 0.162", "H -0.198 1.419 2.688", "H -0.784 0.752 3.993", "H 0.086 -0.512 2.771", "H 1.103 -1.639 2.091", "H -1.238 2.787 1.266", "H -0.246 1.771 0.628"], "saddle 3": ["F -0.989 1.631 -1.768", "Si 0.313 1.733 -0.784", "F 0.969 2.945 -1.741", "O 0.199 2.722 0.529", "Si -0.295 2.879 2.076", "O -0.631 1.360 2.634", "Si -0.614 -0.062 1.806", "O -0.572 0.314 0.193", "O 1.904 -1.911 -0.314", "O -0.091 -2.917 -1.907", "O -1.849 -1.133 -1.259", "O 1.610 0.758 -1.030", "H 0.792 3.462 2.885", "H -1.519 3.702 2.139", "H 0.591 -0.823 2.196", "H -1.847 -0.826 2.076", "H 0.662 -2.651 -1.324", "H 2.805 -2.172 -0.565", "H -1.208 -1.863 -1.563", "H -0.330 -3.815 -1.631", "H -2.117 -0.639 -2.053", "H -1.220 -0.394 -0.542", "H 1.605 -0.159 -0.680", "H 1.832 -2.140 0.627"], "the products' complex": ["F -1.899 2.080 2.562", "Si -1.073 1.282 1.452", "F 0.332 2.046 1.401", "O -1.815 1.435 0.048", "Si -2.004 1.307 -1.582", "O -0.566 0.958 -2.268", "Si 0.565 -0.166 -2.676", "O 0.968 -1.095 -1.384", "O -0.947 -2.149 0.261", "O 2.715 -0.225 0.377", "O -0.866 -0.225 1.953", "O 1.713 -0.960 2.808", "H -2.974 0.225 -1.838", "H -2.462 2.614 -2.083", "H 1.740 0.574 -3.178", "H -0.014 -1.073 -3.687", "H -0.276 -1.852 -0.402", "H -1.786 -2.199 -0.223", "H 1.631 -0.744 -0.709", "H 2.774 0.743 0.367", "H -0.948 -1.002 1.291", "H 2.397 -0.455 1.288", "H 0.779 -0.697 2.668", "H 2.017 -0.422 3.555"], "saddle 4": ["F 0.231 2.253 -0.258", "Si 0.833 1.209 0.835", "F 2.108 2.246 1.172", "O 0.238 1.272 2.365", "Si -0.815 0.571 3.402", "O -1.404 -0.779 2.650", "Si -1.244 -1.247 1.083", "O -0.606 0.080 0.286", "O 0.011 -0.430 -3.567", "O 1.830 -0.039 0.377", "O 1.430 -1.794 -1.714", "O -1.673 0.595 -1.838", "H -1.925 1.499 3.691", "H -0.107 0.163 4.629", "H -2.554 -1.536 0.477", "H -0.319 -2.390 1.010", "H -1.045 0.265 -2.558", "H 0.583 0.226 -3.994", "H 1.589 -1.182 -0.957", "H 2.776 0.142 0.492", "H 0.603 -0.928 -2.941", "H 2.308 -2.103 -1.981", "H -1.089 0.356 -0.694", "H -1.759 1.553 -1.965"], "intermediate 3": ["F -2.776 -1.240 -1.576", "Si -1.363 -0.485 -1.101", "F -2.168 0.850 -0.645", "O -0.697 -0.506 -2.597", "Si 0.685 -0.288 -3.447", "O 1.900 -0.089 -2.342", "Si 1.817 0.180 -0.726", "O 0.192 0.469 -0.420", "O -0.962 -1.651 0.007", "O -0.154 0.974 3.504", "O 0.263 -1.506 2.476", "O -0.223 2.291 1.204", "H 0.966 -1.491 -4.252", "H 0.572 0.923 -4.282", "H 2.270 -1.021 -0.005", "H 2.559 1.392 -0.341", "H -0.139 -1.541 1.577", "H -1.561 -2.414 0.018", "H -0.259 1.853 2.106", "H -0.992 0.948 3.993", "H -0.016 0.049 3.171", "H 1.208 -1.671 2.336", "H -1.089 2.709 1.072", "H -0.032 1.262 0.270"], "saddle 5": ["F -3.019 -1.053 -1.895", "Si -1.630 -0.390 -1.318", "F -2.204 1.107 -1.203", "O -0.678 -0.709 -2.584", "Si 0.788 -0.689 -3.319", "O 1.884 -0.155 -2.214", "Si 1.748 0.441 -0.690", "O 0.114 0.624 -0.445", "O -1.508 -1.262 0.067", "O 0.362 0.771 3.524", "O 0.211 -1.623 2.226", "O -0.639 2.170 1.458", "H 1.138 -2.061 -3.728", "H 0.741 0.240 -4.462", "H 2.322 -0.532 0.259", "H 2.408 1.757 -0.587", "H -0.338 -1.467 1.425", "H -2.205 -1.927 0.191", "H -0.216 3.041 1.412", "H -0.207 0.717 4.307", "H 0.317 -0.126 3.105", "H 1.083 -1.874 1.886", "H -0.284 1.739 2.283", "H -0.188 1.260 0.301"]}, "run_times": ["search by a learned potential (OrbMol-v2) plus a model of solvation (24 atoms): 840 s on 32 vCPUs (AMD EPYC).", "convergence of saddles, with the descents to their ends, by B3LYP-D4 in C-PCM water, in PySCF, 6 runs (24 atoms): 382 to 891 s each on 8 vCPUs (AMD EPYC, Intel Xeon).", "relaxation of the lowest candidates by B3LYP-D4 in C-PCM water, in PySCF, 6 runs (15 to 24 atoms): 274 to 504 s each on 8 vCPUs (AMD EPYC, Intel Xeon).", "vibrations by B3LYP-D4 in C-PCM water, in PySCF, 12 runs (12 to 24 atoms): 109 to 1,059 s each on 16 vCPUs (AMD EPYC, Intel Xeon).", "def2-TZVPD single points in PySCF, in four functionals in SMD water, and in ωB97M-V also in C-PCM and a vacuum, 15 runs (3 to 24 atoms): 18 to 1,547 s each on 4 vCPUs (AMD EPYC, Intel Xeon).", "search by a learned potential (OrbMol-v2) plus a model of solvation, 3 runs (12 to 15 atoms): 17 to 287 s each on 16 vCPUs (AMD EPYC).", "relaxation of the lowest candidates by B3LYP-D4 in C-PCM water, in PySCF, 3 runs (3 to 12 atoms): 17 to 133 s each on 4 vCPUs (AMD EPYC).", "vibrations by B3LYP-D4 in C-PCM water, in PySCF, 2 runs (3 to 12 atoms): 7 to 235 s each on 4 vCPUs (AMD EPYC, Intel Xeon).", "search by a learned potential (OrbMol-v2) plus a model of solvation (3 atoms): 10 s on 4 vCPUs (AMD EPYC)."]}